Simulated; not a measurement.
{"formula": "CdClF", "space_group": "R-3m", "property": "Bader charges", "method": {"name": "r²SCAN+rVV10, with Bader's analysis of the density", "program": "our DFT code", "known_error": "In our tests on over 100 crystals, our DFT code's and VASP's mean charges of an element differed by 0.01 e in the median, and by about 0.3 e at most, in perchlorates, where our DFT code's match a calculation with all the electrons."}, "notes": ["A Bader charge is not an oxidation state: in a salt it's usually smaller, and in an alloy it also counts how the atoms share the space.", "Our own script averages the atoms' charges, and gives any maximum of the density on a bond between two like atoms of a non-metal or metalloid to those atoms.", "The remaining notes are on the crystal's structure and ground state.", "The gap of a halide in r²SCAN+rVV10 is typically 25 to 35% too narrow, by our tests."], "values": {"mean_charges_e": {"Cd": 1.37, "Cl": -0.59, "F": -0.78}, "mean_basin_volumes_Å3": {"Cd": 14.8, "Cl": 28.6, "F": 12.8}}, "structure": {"cell": {"a": 3.829, "c": 26.552}, "sites": [["Cd", "6c", 0, 0, 0.1078], ["Cl", "6c", 0, 0, 0.3886], ["F", "6c", 0, 0, 0.1943]], "relaxed_in": "r²SCAN+rVV10", "starting_structure": "a calculated one from the Alexandria database"}, "ground_state": {"method": "r²SCAN+rVV10", "program": "our DFT code", "energy_above_hull_meV_per_atom": 4, "magnetic_order": "none"}, "run_times": {"this_property": ["Our DFT code, r²SCAN+rVV10 single point with Bader charges (6 atoms, 432 k-points): 11 s on 4 vCPUs (Intel Xeon)."]}}